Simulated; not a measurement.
{"formula": "CeHfFe2H6", "space_group": "R-3m", "property": "Bader charges", "method": {"name": "r²SCAN, with Bader's analysis of the density", "program": "our DFT code", "known_error": "In our tests on over 100 crystals, our DFT code's and VASP's mean charges of an element differed by 0.01 e in the median, and by about 0.3 e at most, in perchlorates, where our DFT code's match a calculation with all the electrons."}, "notes": ["Sites are numbered by element in the order of the structure's list, and are given only where an element's atoms differ by 0.05 e or more.", "A range is over the atoms of one site, which the magnetic order or its distortion makes unlike.", "A Bader charge is not an oxidation state: in a salt it's usually smaller, and in an alloy it also counts how the atoms share the space.", "Our own script averages the atoms' charges, and gives any maximum of the density on a bond between two like atoms of a non-metal or metalloid to those atoms.", "The values leave out spin–orbit coupling.", "The remaining notes are on the crystal's structure and ground state.", "r²SCAN leaves the 4f electron of trivalent Ce at the Fermi level, which can make an insulator a metal. A partly filled 4f shell has several states in r²SCAN, and a calculation can end in one that is up to 0.1 eV per atom above the lowest.", "Beside the open 4f shell of trivalent Ce, Eu or Yb, the gap in r²SCAN usually opens at the 4f levels, and was 4 to 8 times too narrow in our tests on five oxides.", "r²SCAN can choose the wrong magnetic order, or give one to a crystal that really has none.", "r²SCAN puts the magnetic metals Cr, Fe and Co too low in energy beside many of their compounds, so this crystal's energy above the hull may be too high."], "caution": "The crystal's structure or ground state is in some doubt; see the notes after the results.", "structure": {"cell": {"a": 4.456, "c": 16.417}, "sites": [["Ce", "3a", 0, 0, 0], ["Hf", "3b", 0, 0, 0.5], ["Fe", "6c", 0, 0, 0.2096], ["H", "18h", 0.1636, 0.8364, 0.4004]], "relaxed_in": "r²SCAN", "starting_structure": "a calculated one from the Alexandria database"}, "values": {"mean_charges_e": {"Ce": 1.81, "Hf": 1.74, "Fe": -0.18, "H": -0.53}, "charges_of_unlike_sites_e": {"Fe": {"from": -0.22, "to": -0.15}}, "mean_basin_volumes_Å3": {"Ce": 18.7, "Hf": 12.5, "Fe": 14.3, "H": 5.7}}, "ground_state": {"method": "r²SCAN", "program": "our DFT code", "energy_above_hull_meV_per_atom": 91, "magnetic_order": "ferrimagnetic"}, "notes_on_the_results": {"notes": ["The remaining notes are on the crystal's structure and ground state.", "In its magnetic order, a distortion shifts atoms by up to 0.03 Å, which is averaged out in the structure that is given."]}, "run_times": {"this_property": ["Our DFT code, r²SCAN single point with Bader charges (10 atoms, 500 k-points, spin-polarised): 61 s on 4 vCPUs (AMD EPYC)."]}}